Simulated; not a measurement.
{"formula": "ScCu3Zn2", "space_group": "P6_3/mmc", "property": "Bader charges", "method": {"name": "r²SCAN, with Bader's analysis of the density", "program": "our DFT code", "known_error": "In our tests on over 100 crystals, our DFT code's and VASP's mean charges of an element differed by 0.01 e in the median, and by about 0.3 e at most, in perchlorates, where our DFT code's match a calculation with all the electrons."}, "notes": ["Sites are numbered by element in the order of the structure's list, and are given only where an element's atoms differ by 0.05 e or more.", "A Bader charge is not an oxidation state: in a salt it's usually smaller, and in an alloy it also counts how the atoms share the space.", "Our own script averages the atoms' charges, and gives any maximum of the density on a bond between two like atoms of a non-metal or metalloid to those atoms.", "Electrons between the atoms, as in an electride, count as an atom's unless the density has a maximum there."], "values": {"mean_charges_e": {"Sc": 1.61, "Cu": -0.51, "Zn": -0.04}, "charges_of_unlike_sites_e": {"Cu1": -0.29, "Cu2": -0.62}, "mean_basin_volumes_Å3": {"Sc": 11.1, "Cu": 15.1, "Zn": 14.4}}, "structure": {"cell": {"a": 4.144, "c": 11.467}, "sites": [["Sc", "2b", 0, 0, 0.25], ["Cu", "2a", 0, 0, 0], ["Cu", "4f", "1/3", "2/3", 0.1343], ["Zn", "4f", "1/3", "2/3", 0.5834]], "relaxed_in": "r²SCAN", "starting_structure": "a calculated one from the Alexandria database"}, "ground_state": {"method": "r²SCAN", "program": "our DFT code", "energy_above_hull_meV_per_atom": 52, "magnetic_order": "none"}, "run_times": {"this_property": ["Our DFT code, r²SCAN single point with Bader charges (12 atoms, 720 k-points): 61 s on 4 vCPUs (Intel Xeon)."]}}